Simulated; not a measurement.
{"formula": "Sr2YSbO6", "space_group": "P2_1/c", "property": "surface energy and band edges", "of": {"face": "(0 0 1)", "terminations": ["2 O, with YSb at 0.33 Å beneath it as cut", "O, with 2 Sr at 0.13 Å beneath it as cut"]}, "method": {"name": "r²SCAN on a slab, with HSE06 for the band edges that are marked so", "program": "dft", "known_error": "In our tests on ten faces, ionisation energies were on average 0.4 eV off in HSE06 and 0.8 in r²SCAN, and up to 1.1 and 1.7 too low (MgO), and seven faces' affinities 0.3 and 0.4 eV off on average, and up to 0.9 and 1.2; the surface energy is untested."}, "notes": ["The band edges are the crystal's own, and leave out the face's states in the gap, which either side may hold.", "The cut breaks 17.6 Sr–O (2.55 to 2.93 Å), 2.9 Sb–O (1.99 Å) and 2.9 Y–O (2.23 Å) bonds per nm², for the two new faces together.", "The slab's two sides differ, so its energy and stress are their means, and any pair of numbers is in the order of the terminations.", "The slab is bare and stoichiometric. A learned potential (PET-OMat) chose its cut and starting positions, from which r²SCAN relaxed it, with its middle held. A reconstruction may have been missed.", "The values leave out spin–orbit coupling.", "The remaining notes are on the crystal's structure and ground state.", "The gap in r²SCAN is typically 20 to 30% too narrow, by our tests."], "caution": "Some of these results are doubtful; see the notes after them.", "structure": {"cell": {"a": 5.814, "b": 5.865, "c": 10.07, "beta": 125.03}, "sites": [["Sr", "4e", 0.2583, 0.0328, 0.7505], ["Y", "2a", 0, 0, 0], ["Sb", "2d", 0.5, 0, 0.5], ["O", "4e", 0.1893, 0.0201, 0.2651], ["O", "4e", 0.2683, 0.7008, 0.039], ["O", "4e", 0.3438, 0.228, 0.0414]], "relaxed_in": "r²SCAN", "starting_structure": "a calculated one from the Materials Project", "slab": {"atoms": 60, "thickness_A": 24.7, "surface_cell": {"a": 5.81, "b": 5.86, "gamma": 90.0}}}, "values": {"mean_surface_energy_J_per_m2": 1.23, "ionisation_energy_eV": [5.83, 4.63], "electron_affinity_eV": [1.04, -0.16], "ionisation_energy_hse06_eV": [6.53, 5.37], "electron_affinity_hse06_eV": [0.75, -0.41], "filled_surface_states_above_valence_top_eV": 0.6, "empty_surface_states_below_conduction_bottom_eV": 1.43, "mean_tensile_surface_stress_averaged_over_directions_N_per_m": 1.2, "outer_atoms_move_out_from_slab_middle_A": [{"O": -0.1}, {"O": -0.04}]}, "ground_state": {"method": "r²SCAN", "program": "dft", "energy_above_hull_meV_per_atom": 0, "magnetic_order": "none"}, "notes_on_the_results": {"notes": ["The lowest of the face's empty states lies only 1.27 eV under the lower of the two vacuum levels. If it's on that side, it may reach well outside the face.", "The remaining notes are on the crystal's structure and ground state.", "Learned potentials relaxed some other structures of this formula and put them higher, and DFT didn't calculate them, so one may still be lower."]}, "run_times": {"this_property": ["The learned potential PET-OMat, first guess at the structure, which DFT may not use (20 atoms): 8 s on 4 vCPUs (AMD EPYC).", "The learned potential PET-OMat, screening and relaxations of candidate slabs, 3 runs (at most 128 atoms): from 86 s (1 face) to 8.1 min (14 faces) on 16 vCPUs, summing to 11 min.", "r²SCAN single point, 8 runs (cell with vacuum): from 18 s (40 atoms, 9 k-points) to 51 s (60 atoms, 16 k-points) on 16 vCPUs (AMD EPYC), summing to 4.5 min.", "r²SCAN single point, 5 runs: from 14 s (20 atoms, 60 k-points) to 49 s (40 atoms, 6 k-points, cell with vacuum) on 4 vCPUs, summing to 2.4 min.", "r²SCAN relaxation in a fixed cell, 6 runs (cell with vacuum): from 26 s (40 atoms, 6 k-points, 5 steps) to 38 s (60 atoms, 6 k-points, 7 steps) on 16 vCPUs, summing to 3.3 min.", "r²SCAN single point with band energies, 3 runs (60 atoms, cell with vacuum): from 79 s (12 k-points, bands at 22 k-points) to 2.1 min (12 k-points, bands at 29 k-points) on 16 vCPUs (AMD EPYC), summing to 5.4 min.", "r²SCAN single point with band energies, 2 runs (20 atoms, 24 k-points, bands at 1 k-point): 10 to 11 s each on 4 vCPUs (AMD EPYC).", "HSE06 single point with band energies (20 atoms, 24 k-points, bands at 4 k-points): 20 s on 16 vCPUs (AMD EPYC).", "HSE06 single point, 3 runs (40 atoms, cell with vacuum): from 11 min (6 k-points) to 11 min (9 k-points) on 16 vCPUs (AMD EPYC), summing to 33 min.", "Together these used 16 vCPU-hours.", "These runs were for 3 cuts of its faces together."]}}